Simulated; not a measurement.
{"material": "A free film of tetragonal (P4₂/nmc) ZrO2 with (110) faces, 6 layers of cations thick, at its crystal's own lattice, with 3 × (H2O taken up) on each face of the cell", "series": ["A free film of tetragonal (P4₂/nmc) ZrO2 with (110) faces, 6 layers of cations thick, at its crystal's own lattice, with both faces ended alike. What changes is the ending.", "A free film of a compound in the phase tetragonal (P4₂/nmc) with (110) faces, 6 layers of cations thick, at its crystal's own lattice, with 3 × (H2O taken up) on each face of the cell. What changes is the compound.", "A free film of ZrO2 with faces that come from the fluorite cube's {100}, 6 layers of cations thick, at its crystal's own lattice, with 3 × (H2O taken up) on each face of the cell. What changes is the phase and its face.", "A free film of tetragonal (P4₂/nmc) ZrO2 with (110) faces, 6 layers of cations thick, at its crystal's own lattice, with n × (H2O taken up) on each face of the cell. What changes is the number n."], "method": "Plane-wave PAW DFT in VASP 6.6.1, with static nuclei and a 600 eV cutoff, on a neutral periodic film of Zr12O30H12 with 14 Å of vacuum and a dipole correction. It was cut from the crystal's r²SCAN+rVV10 structure (indexed on a cell of 3.595, 3.595 and 5.204 Å at 90.0°, 90.0° and 90.0°), with a face of 5.084 × 5.204 Å at 90.0°. Energies are on a 2×2 k-mesh that is shifted off Γ. Levels are on a 2×2 one with Γ, which can miss a band's edge, and so are HSE06's energies, as differences from r²SCAN+rVV10's. One-shot HSE06 is HSE06's energy and levels on r²SCAN+rVV10's orbitals, without self-consistency. There is no vibrational energy, substrate or electrode. The learned potential PET-MAD, with an electrostatic term of ours, relaxed 633 arrangements of a face on 1 cut of the crystal, with the inside held, and then 48 whole films. It also relaxed 6 starts made from the forms that like films take at another thickness or strain, in a smaller cell or in a like compound. With steps from PET-MAD, r²SCAN+rVV10 relaxed 3 structures, and this is the lowest that keeps the phase. The others ended +0.01 and +0.02 eV from it. No larger cell was searched, and no other phase unless this film or a like one fell into it. Every atom was free, with no symmetry. The other functionals' values are single points on that structure and on its crystal's. By our own marks, a film keeps its phase if at most a twentieth of its middle layers' bonds break, as few are new, and as vectors they lie within 0.3 Å of the crystal's on average, and keep 40% of the differences between their lengths. A bond that moves by over 1.2 Å counts as broken.", "known_errors": ["r²SCAN+rVV10's adsorption energies of water, with no vibrations, against 10 heats measured on oxides' powders: 39% off on average (our mark is 25%), and 10 are too large in size; the changes between them are 59% off (mark 50%), and 26 of 33 go the right way. This missed our marks.", "r²SCAN+rVV10's adsorption energies of water and ammonia, with no vibrations, against 6 from thermal desorption off single faces of TiO2 and MgO: 24% off on average (our mark is 25%), and 5 are too large in size; the changes between them are 40% off (mark 50%), and 6 of 6 go the right way. This met our marks.", "r²SCAN+rVV10's surface energies with water, against 7 measured on powders: 62% off on average (our mark is 25%), and 0 are too large in size; the changes between them are 92% off (mark 50%), and 13 of 17 go the right way. This missed our marks.", "The crystals' ionisation energies in HSE06, one-shot or self-consistent, against 9 from photoemission on oxides and GaN: 7% off on average (our mark is 10%), and 3 are too large in size; the changes between them are 71% off (mark 50%), and 24 of 27 go the right way. This missed our marks.", "A search with twice the effort, from another seed, found a lower form, by over 0.02 J/m², in 3 of 34 films with an ending or moved ions that keep their phase. The largest gain was 0.09 J/m², or 8% of their mean surface energy.", "The records give the forms so found, but a film with no such start may have missed as much.", "With hydrogen on the faces, the levels depend on which of several nearly tied arrangements is lowest. In 33 of our first 94 watered films with several forms, those within 0.1 eV of each other differed by over 0.5 eV in the vacuum's step, and by up to 1.9 eV, or 30% of an ionisation energy.", "In PBEsol, Quantum ESPRESSO's energies for each area differ from VASP's by 1.1% on average, in 82 of our bare films.", "On average over the 319 of our bare ZrO2 films that had both, one-shot HSE06 differs from self-consistent HSE06 by 0.2% in the energy for each area, +0.05 eV (+0.6%) in the ionisation energy and +0.12 eV (+2.4%) in the gap."], "doubts": ["Some of these results are doubtful; see the notes after them."], "thickness_at_the_crystal's_density_nm": 1.53, "r²SCAN+rVV10_phase": "Of the 48 bonds that its middle has as cut, it has broken 0, and it has made 0 new. As vectors they lie 0.02 Å from the crystal's, and have 99% of the differences between their lengths. The coordination there is 6.8. So it keeps its phase.", "energies": {"about": "The film's energy over that of its crystal and the gases, for the area of its two faces, so it's their mean. The cell takes up 6 H2O, as free molecules at 0 K.", "surface_energy_J_per_m2": {"r²SCAN+rVV10": -0.607, "r²SCAN": -0.574, "PBEsol": -0.639, "LDA": -1.122, "one-shot HSE06": -0.365, "HSE06": -0.374}, "the_compound's_usual_phase": "monoclinic (P2₁/c)", "the_film's_energy_over_that_phase's_crystal_and_the_gases_meV_per_cation": {"r²SCAN+rVV10": -106.0, "r²SCAN": -78.3, "PBEsol": -97.1, "LDA": -254.2, "one-shot HSE06": -3.7, "HSE06": -7.5}, "its_own_crystal's_part_of_that_meV_per_cation": {"r²SCAN+rVV10": 60.9, "r²SCAN": 79.8, "PBEsol": 78.7, "LDA": 54.7, "one-shot HSE06": 96.6, "HSE06": 95.3}, "coverage": "11.34 × (H2O taken up) per nm²", "energy_of_the_change_from_the_bare_film_eV": {"for": "each (H2O taken up)", "r²SCAN+rVV10": -1.51, "r²SCAN": -1.348, "PBEsol": -1.356, "LDA": -1.802, "one-shot HSE06": -1.183, "HSE06": -1.188, "methods_agree_on_the_sign": "yes"}}, "r²SCAN+rVV10_stress": {"about": "The film's stress beyond its crystal's, as the mean of its two faces. It's positive where a face would shrink, and x is along the cell's first axis.", "surface_stress_N_per_m": {"xx": -0.67, "yy": 0.25, "xy": -0.01}}, "levels_eV": {"the_top's_vacuum_over_the_bottom's": {"r²SCAN+rVV10": 0.0, "r²SCAN": 0.0, "PBEsol": 0.0, "LDA": 0.0, "HSE06": 0.0}, "about_the_edges": "Against the vacuum beside each face. The film's own edges are its last filled and first empty levels, wherever in the film they lie. The crystal's edges are those of the bulk, placed by the mean potential at the middle layers' cations, so they leave out surface states and confinement.", "the_film's_own_edges": {"r²SCAN+rVV10": {"top": {"ionisation_energy": 6.03, "electron_affinity": 1.42}, "bottom": {"ionisation_energy": 6.03, "electron_affinity": 1.42}, "gap": 4.61}, "one-shot HSE06": {"top": {"ionisation_energy": 6.82, "electron_affinity": 0.94}, "bottom": {"ionisation_energy": 6.82, "electron_affinity": 0.93}, "gap": 5.88}, "HSE06": {"top": {"ionisation_energy": 6.81, "electron_affinity": 1.07}, "bottom": {"ionisation_energy": 6.81, "electron_affinity": 1.07}, "gap": 5.74}}, "the_crystal's_edges": {"r²SCAN+rVV10": {"top": {"ionisation_energy": 6.18, "electron_affinity": 1.6}, "bottom": {"ionisation_energy": 6.18, "electron_affinity": 1.6}, "gap": 4.58}, "one-shot HSE06": {"top": {"ionisation_energy": 6.9, "electron_affinity": 1.11}, "bottom": {"ionisation_energy": 6.9, "electron_affinity": 1.11}, "gap": 5.79}, "HSE06": {"top": {"ionisation_energy": 6.92, "electron_affinity": 1.22}, "bottom": {"ionisation_energy": 6.92, "electron_affinity": 1.22}, "gap": 5.7}}, "change_in_the_crystal's_ionisation_energy_from_the_bare_film_as_the_faces'_mean": {"r²SCAN+rVV10": -1.91, "one-shot HSE06": -1.92, "HSE06": -1.92, "methods_agree_on_the_sign": "yes"}}, "r²SCAN+rVV10_structure": {"about": "Coordinations are Hoppe's effective ones, with their weighted bond lengths. An anion's charge is Bader's, with its hydrogens'. A face's anions are those down to 1.2 Å under its outer layer of cations.", "space_group_within_0.05_A": "Pc", "its_cut_leaves_two_like_faces": true, "the_crystal": {"coordination": 6.7, "bond_A": 2.156, "bader_charge_e": 2.69, "anions": ["8 O on 4 cations at 2.23 Å, -1.34 e"]}, "layers_of_cations_from_the_top": {"coordination": [7.7, 6.3, 6.8, 6.8, 6.3, 7.7], "bond_A": [2.201, 2.137, 2.161, 2.161, 2.137, 2.201], "bader_charge_e": [2.72, 2.68, 2.69, 2.69, 2.68, 2.72]}, "spacings_between_them_A": [2.542, 2.538, 2.546, 2.538, 2.542], "their_changes_from_the_crystal's_percent": [0.0, -0.1, 0.2, -0.2, 0.0], "each_face's_anions_and_any_foreign_ones_inside": {"top": ["4 OH on 2 cations at 2.22 Å, -0.68 e", "1 OH2 on 0 cations, -0.01 e"], "bottom": ["4 OH on 2 cations at 2.22 Å, -0.68 e", "1 OH2 on 0 cations, -0.01 e"]}, "cell_A": [[5.084, 0.0, 0.0], [0.0, 5.204, 0.0], [0.0, 0.0, 35.0]], "fractional_positions": {"H": "0.9251 0.7205 0.7998; 0.8434 0.8427 0.7612; 0.2797 0.2153 0.7420; 0.1900 0.7243 0.7413; 0.5526 0.9765 0.7188; 0.9632 0.4739 0.7166; 0.9626 0.9745 0.2834; 0.5519 0.4771 0.2812; 0.1890 0.2246 0.2587; 0.2790 0.7159 0.2580; 0.8418 0.3427 0.2389; 0.9223 0.2211 0.2002", "O": "0.9777 0.8489 0.7816; 0.3233 0.1842 0.7156; 0.6919 0.8443 0.7152; 0.1901 0.6862 0.7141; 0.8242 0.3421 0.7132; 0.2402 0.3101 0.6470; 0.7753 0.7169 0.6461; 0.2733 0.8100 0.6460; 0.7393 0.2168 0.6448; 0.2584 0.2137 0.5729; 0.7538 0.8126 0.5726; 0.2532 0.7131 0.5724; 0.7610 0.3133 0.5721; 0.7567 0.7134 0.5002; 0.2560 0.3145 0.5002; 0.2559 0.8145 0.4998; 0.7567 0.2134 0.4998; 0.7609 0.8134 0.4279; 0.2530 0.2133 0.4275; 0.7536 0.3127 0.4273; 0.2583 0.7138 0.4271; 0.7389 0.7173 0.3552; 0.2730 0.3104 0.3540; 0.7749 0.2173 0.3539; 0.2397 0.8106 0.3530; 0.8236 0.8427 0.2868; 0.1895 0.1868 0.2859; 0.6912 0.3449 0.2848; 0.3227 0.6848 0.2843; 0.9758 0.3489 0.2185", "Zr": "0.5126 0.5152 0.6821; 0.0016 0.0158 0.6809; 0.0081 0.5114 0.6091; 0.5047 0.0112 0.6087; 0.5070 0.5137 0.5364; 0.0056 0.0138 0.5363; 0.0056 0.5139 0.4636; 0.5068 0.0138 0.4636; 0.5046 0.5114 0.3913; 0.0077 0.0116 0.3909; 0.0012 0.5164 0.3191; 0.5120 0.0157 0.3179"}}, "notes_on_the_results": {"doubts": ["The bare film that its change counts from is only metastable, 0.54 J/m² over one that has left the phase, in r²SCAN+rVV10.", "Some of its molecules are on no cation, and can turn at little cost, so its levels and the vacuum's step are those of just one of many nearly tied arrangements."]}, "run_times": ["a crystal's r²SCAN+rVV10 relaxation in VASP, with steps from PET-MAD, 2 runs (12 atoms): 274 to 305 s each on 16 vCPUs (AMD EPYC).", "a search of the faces with the learned potential PET-MAD, 5 runs (36 to 54 atoms): 191 to 601 s each on 16 vCPUs (AMD EPYC, Intel Xeon).", "a film's r²SCAN+rVV10 relaxation in VASP, with steps from PET-MAD, 6 runs (36 to 54 atoms): 524 to 2,116 s each on 16 vCPUs (AMD EPYC, Intel Xeon).", "relaxations with the learned potential PET-MAD, 7 runs (36 to 54 atoms): 42 to 82 s each on 8 vCPUs (AMD EPYC, Intel Xeon).", "a film's single points in VASP, in r²SCAN+rVV10, r²SCAN, PBEsol and the LDA, with Bader's charges by critic2, 2 runs (36 to 54 atoms): 605 to 798 s each on 16 vCPUs (AMD EPYC).", "a film's one-shot HSE06 single point in VASP, after one in r²SCAN+rVV10, 2 runs (36 to 54 atoms): 319 to 647 s each on 16 vCPUs (AMD EPYC, Intel Xeon).", "a film's HSE06 single point in VASP, after one in r²SCAN+rVV10, 2 runs (36 to 54 atoms): 2,732 to 2,739 s each on 32 vCPUs (AMD EPYC, Intel Xeon).", "a crystal's single points in VASP, in r²SCAN+rVV10, r²SCAN, PBEsol and the LDA, with Bader's charges by critic2 (12 atoms): 221 s on 8 vCPUs (AMD EPYC).", "a crystal's one-shot HSE06 single point in VASP, after one in r²SCAN+rVV10, 3 runs (12 atoms): 158 to 197 s each on 8 vCPUs (AMD EPYC).", "a crystal's HSE06 single point in VASP, after one in r²SCAN+rVV10 (12 atoms): 736 s on 16 vCPUs (AMD EPYC).", "a crystal's single points in VASP, in r²SCAN+rVV10, r²SCAN, PBEsol and the LDA, with Bader's charges by critic2, 2 runs (12 atoms): 155 to 179 s each on 16 vCPUs (AMD EPYC).", "a crystal's HSE06 single point in VASP, after one in r²SCAN+rVV10, 2 runs (12 atoms): 952 to 1,148 s each on 32 vCPUs (AMD EPYC).", "a molecule's r²SCAN+rVV10 relaxation in VASP, and its single points in the other functionals (3 atoms): 457 s on 16 vCPUs (AMD EPYC)."]}